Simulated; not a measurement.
{"formula": "La6Ir2PtAu3", "space_group": "C2/m", "property": "plasma frequency and Fermi velocity", "method": {"name": "r²SCAN", "program": "The DFT code and BoltzTraP2 26.3.1", "known_error": "In our tests on 28 metals, its plasma frequencies missed the measured ones by 13% in the median and were mostly too high, most of all in the magnets Fe and FeSn, at 1.7 and 2.6 times the measured."}, "notes": ["BoltzTraP2 interpolated the bands from 3913 irreducible k-points. The sums over the Fermi surface are at 300 K, without spin–orbit coupling. The plasma frequency is Drude's, unscreened. All electrons are taken to have one mean free path λ, which isn't calculated. Correlations that make electrons heavier are left out."], "values": {"plasma_frequency_eV": 3.41, "rms_fermi_velocity_1e5_m_per_s": 4.61, "resistivity_times_mean_free_path_1e-16_ohm_m2": 21.4, "lowest_plasma_frequency_eV": 3.24, "highest_plasma_frequency_eV": 3.7, "resistivity_times_mean_free_path_along_best_axis_1e-16_ohm_m2": 18.0, "resistivity_times_mean_free_path_along_worst_axis_1e-16_ohm_m2": 23.8}, "structure": {"cell": {"a": 7.382, "b": 12.774, "c": 7.583, "beta": 108.95}, "sites": [["La", "4i", 0.2695, 0, 0.7813], ["La", "8j", 0.2459, 0.1712, 0.2239], ["Ir", "4g", 0, 0.3325, 0], ["Pt", "2a", 0, 0, 0], ["Au", "2d", 0, 0.5, 0.5], ["Au", "4h", 0, 0.1608, 0.5]], "relaxed_in": "r²SCAN", "starting_structure": "a calculated one from the Alexandria database"}, "ground_state": {"method": "r²SCAN", "program": "dft", "energy_above_hull_meV_per_atom": 29, "magnetic_order": "none"}, "notes_on_the_results": {"notes": ["The plasma frequency is 3.70 eV at 7° from the normal to the ab plane, 3.28 at 7° from a and 3.24 along b, with a root mean square of 3.41. On their own k-mesh, these sums have 0.59 states per eV and atom at the Fermi level.", "The resistivity times λ is 18.0 × 10⁻¹⁶ Ω m² at 4° from the normal to the ab plane, 23.3 at 4° from a and 23.8 along b, with a harmonic mean of 21.4."]}, "run_times": {"this_property": ["r²SCAN single point with band energies, 14 runs (12 atoms, 135 k-points): from 20 s (bands at 77 k-points) to 57 s (bands at 783 k-points) on 16 vCPUs (AMD EPYC), summing to 10 min.", "BoltzTraP2, band interpolation and Boltzmann transport, 4 runs (12 atoms, 7 bands): from 3 s (77 irreducible k-points) to 10 s (1,459 irreducible k-points) on 4 vCPUs (AMD EPYC), summing to 22 s.", "BoltzTraP2, band interpolation and Boltzmann transport (12 atoms, 7 bands, 3,913 irreducible k-points): 48 s on 32 vCPUs (AMD EPYC).", "Together these used 3.1 vCPU-hours."]}}